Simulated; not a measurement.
{"formula": "Ca3ZnSi2", "space_group": "Pnma", "property": "orbital make-up of the electronic states", "method": {"name": "r²SCAN, with Löwdin's projections of the states", "program": "our DFT code", "known_error": "In our tests on 61 crystals, our DFT code and VASP agreed within 0.05 eV on a centre and 1 point on a share nine times in ten, but another choice of orbitals often changes a share by 10 to 60% of itself, and typically moves a centre by 0.1 eV, or by 0.3 for an early metal's d and 0.7 for a metal's p."}, "notes": ["Our DFT code projects the states on free atoms' orbitals, made orthogonal by Löwdin's method, and our own script averages over energy, so counts and shares are approximate.", "A shell's centre is the mean energy of the middle 80% of its filled states, over all its element's atoms, and its marks are the means around their 10% and 90% points. Its count includes its share of the bonds, so a formally empty shell has one too.", "In our tests against measurement (in arXiv:1505.05245 and arXiv:2007.11150), r²SCAN put the d states of Zn and Cd 1.6 to 3.2 eV too high.", "Energies are from the Fermi level, and states are counted down to −17 eV. A shell may have gaps between its marks, so its centre is a mean and needn't be a level. Weight in a distant band can pull a mark far out, and the centre too.", "Densities of states are of both spins, and are converged to about 5%, except beside narrow peaks and in dips. Those at the Fermi level are averaged over about 0.1 eV, so beside a steep edge they take in its tail.", "The rest of the states lies in shells that aren't named, such as most elements' outer s, or in no orbital, as between the atoms. Most metals' empty p shells aren't projected on, so their neighbours' counts and shares take in part of that weight.", "The empty d shell of Ca is projected on for the shares, and not for the counts.", "The d shell of Ca is wide enough to take in part of the neighbours' states, so its weight at the Fermi level can be too high."], "values": {"filled_shells": {"Zn 3d": {"electrons_per_atom": 10.0, "centre_eV": -7.69, "lower_mark_eV": -8.1, "upper_mark_eV": -7.2}, "Si 3p": {"electrons_per_atom": 4.3, "centre_eV": -1.74, "lower_mark_eV": -3.8, "upper_mark_eV": -0.6}}, "states_at_the_fermi_level_per_eV_per_atom": 0.32, "mean_states_per_eV_per_atom_in_ranges_from_the_fermi_level": {"−1.5 to 0 eV": 0.56, "−0.3 to 0 eV": 0.22, "0 to 0.3 eV": 0.43, "0 to 1.5 eV": 0.49}, "shares_at_the_fermi_level_percent": {"Ca 3d": 47, "Si 3p": 30, "the rest": 22}, "states_at_the_fermi_level_per_eV_per_atom_of_its_element": {"Ca 3d": 0.3, "Zn 3d": 0.009, "Si 3p": 0.29}}, "structure": {"cell": {"a": 11.727, "b": 4.28, "c": 11.918}, "sites": [["Ca", "4c", 0.0589, 0.25, 0.1185], ["Ca", "4c", 0.1996, 0.25, 0.8123], ["Ca", "4c", 0.374, 0.25, 0.0611], ["Zn", "4c", 0.1294, 0.25, 0.3703], ["Si", "4c", 0.3056, 0.25, 0.4878], ["Si", "4c", 0.468, 0.25, 0.8166]], "relaxed_in": "r²SCAN", "starting_structure": "a calculated one from the Alexandria database"}, "ground_state": {"method": "r²SCAN", "program": "our DFT code", "energy_above_hull_meV_per_atom": 47, "magnetic_order": "none"}, "notes_on_the_results": {"notes": ["Within 1.5 eV of the Fermi level the density of states, per eV and atom and averaged over about 0.1 eV, is highest (0.87) at −1.30 eV. It stays above half of that from −2.63 to −0.58 eV, which reaches beyond those 1.5 eV. Within 1.5 eV of the Fermi level it is lowest (0.16) at −0.30 eV."]}, "run_times": {"this_property": ["Our DFT code, r²SCAN single point with density of states, 2 runs (24 atoms, 72 k-points, 540-point k-mesh for the density of states): 69 to 96 s each on 16 vCPUs (AMD EPYC).", "Of these, the runs added for the analysis of the shells (methods run: r²SCAN) used 26 vCPU-minutes.", "Of these, the runs added for the analysis of the Fermi level (methods run: r²SCAN) used 18 vCPU-minutes.", "A calculation may also rest on runs that weren't added for it."]}}